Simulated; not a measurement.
{"formula": "SrIrIn3", "space_group": "Pnma", "property": "orbital make-up of the electronic states", "method": {"name": "r²SCAN, with Löwdin's projections of the states", "program": "our DFT code", "known_error": "In our tests on 61 crystals, our DFT code and VASP agreed within 0.05 eV on a centre and 1 point on a share nine times in ten, but another choice of orbitals often changes a share by 10 to 60% of itself, and typically moves a centre by 0.1 eV, or by 0.3 for an early metal's d and 0.7 for a metal's p."}, "notes": ["Our DFT code projects the states on free atoms' orbitals, made orthogonal by Löwdin's method, and our own script averages over energy, so counts and shares are approximate.", "A shell's centre is the mean energy of the middle 80% of its filled states, over all its element's atoms, and its marks are the means around their 10% and 90% points. Its count includes its share of the bonds, so a formally empty shell has one too.", "Energies are from the Fermi level, and states are counted down to −12 eV, or −17 for In 5s and In 5p. A shell may have gaps between its marks, so its centre is a mean and needn't be a level. Weight in a distant band can pull a mark far out, and the centre too.", "Densities of states are of both spins, and are converged to about 5%, except beside narrow peaks and in dips. Those at the Fermi level are averaged over about 0.1 eV, so beside a steep edge they take in its tail.", "The rest of the states lies in shells that aren't named, such as most elements' outer s, or in no orbital, as between the atoms. Most metals' empty p shells aren't projected on, so their neighbours' counts and shares take in part of that weight.", "The empty d shell of Sr is projected on for the shares, and not for the counts.", "The d shell of Sr is wide enough to take in part of the neighbours' states, so its weight at the Fermi level can be too high.", "These states are calculated without spin–orbit coupling, which would split In 5p and Ir 5d."], "structure": {"cell": {"a": 9.166, "b": 4.513, "c": 11.943}, "sites": [["Sr", "4c", 0.195, 0.25, 0.0014], ["Ir", "4c", 0.1103, 0.25, 0.356], ["In", "4c", 0.0566, 0.25, 0.5818], ["In", "4c", 0.3572, 0.25, 0.7156], ["In", "4c", 0.3862, 0.25, 0.2856]], "relaxed_in": "r²SCAN", "starting_structure": "a calculated one from the Alexandria database"}, "values": {"filled_shells": {"Ir 5d": {"electrons_per_atom": 8.2, "centre_eV": -2.33, "lower_mark_eV": -4.0, "upper_mark_eV": -0.9}, "In 5s": {"electrons_per_atom": 1.2, "centre_eV": -5.55, "lower_mark_eV": -8.4, "upper_mark_eV": -1.9}, "In 5p": {"electrons_per_atom": 2.2, "centre_eV": -2.83, "lower_mark_eV": -6.9, "upper_mark_eV": -0.4}}, "states_at_the_fermi_level_per_eV_per_atom": 0.52, "mean_states_per_eV_per_atom_in_ranges_from_the_fermi_level": {"−1.5 to 0 eV": 0.57, "−0.3 to 0 eV": 0.56, "0 to 0.3 eV": 0.44, "0 to 1.5 eV": 0.38}, "shares_at_the_fermi_level_percent": {"In 5p": 48, "Ir 5d": 22, "Sr 4d": 18, "In 5s": 6, "the rest": 6}, "states_at_the_fermi_level_per_eV_per_atom_of_its_element": {"Sr 4d": 0.46, "Ir 5d": 0.57, "In 5s": 0.051, "In 5p": 0.41}}, "ground_state": {"method": "r²SCAN", "program": "our DFT code", "energy_above_hull_meV_per_atom": 18, "magnetic_order": "none"}, "notes_on_the_results": {"notes": ["Within 1.5 eV of the Fermi level the density of states, per eV and atom and averaged over about 0.1 eV, is highest (0.71) at −0.75 eV. Within 1.5 eV of the Fermi level it is lowest (0.27) at +0.60 eV."]}, "run_times": {"this_property": ["Our DFT code, r²SCAN single point with density of states, 2 runs (20 atoms, 96 k-points, 630-point k-mesh for the density of states): 87 to 89 s each on 16 vCPUs (Intel Xeon).", "Of these, the runs added for the analysis of the shells (methods run: r²SCAN) used 23 vCPU-minutes.", "Of these, the runs added for the analysis of the Fermi level (methods run: r²SCAN) used 24 vCPU-minutes.", "A calculation may also rest on runs that weren't added for it."]}}